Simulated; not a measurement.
{"formula": "SrScSi4N7", "space_group": "P6_3mc", "property": "Seebeck coefficient against doping and temperature", "of": {"carriers": "holes"}, "method": {"name": "Boltzmann equation at a constant relaxation time, on r²SCAN's bands with spin–orbit coupling", "program": "The DFT code and BoltzTraP2 26.3.1", "known_error": "In our only tests with gaps over 1 eV in r²SCAN, on three oxides and TiCoSb, whose gaps reach 2.2 eV, it fell short of all 14 measured coefficients, typically by a third. Our checks add no k-points between the lines that a note describes, so a value can occasionally be off by several times what they show, above all where many bands cross near an edge, as in a supercell."}, "notes": ["Each mass is that of one parabolic band with as many holes and the same conductivity or Seebeck coefficient.", "The values without an axis are for grains of all orientations side by side.", "While one sign of carrier conducts, the coefficient depends on how the relaxation time changes with energy, and not on its length. The second set of values has scattering in proportion to the density of states, which in doped crystals missed measurements by more, nearly always falling short, and sometimes had the wrong sign.", "The highest power factor is sought among the dopings of 10¹⁷ to 10²¹ per cm³ that give the coefficient the carriers' own sign, and leave the Fermi level within 0.5 eV of the gap.", "Doping only moves the Fermi level in the static crystal's bands, which is crude at 10²¹ per cm³. Phonon drag and polarons are left out, and whether the crystal can be so doped or so heated isn't calculated.", "The remaining notes are on the crystal's structure and ground state.", "The gap in r²SCAN is typically 20 to 30% too narrow, by our tests."], "structure": {"cell": {"a": 5.898, "c": 9.603}, "sites": [["Sr", "2b", "1/3", "2/3", 0], ["Sc", "2b", "1/3", "2/3", 0.3727], ["Si", "2a", 0, 0, 0.4463], ["Si", "6c", 0.1737, 0.8263, 0.6826], ["N", "2a", 0, 0, 0.2546], ["N", "6c", 0.1572, 0.8428, 0.5051], ["N", "6c", 0.4921, 0.5079, 0.7393]], "relaxed_in": "r²SCAN", "starting_structure": "a calculated one from the Materials Cloud three-dimensional crystals database, as copied in the data set Massive Atomic Diversity"}, "values": {"net_doping_per_cm3": [1e+18, 1e+19, 1e+20, 1e+21], "seebeck_coefficient_microvolt_per_K": {"300 K": [699, 501, 304, 114], "600 K": [755, 556, 358, 158], "900 K": [782, 583, 385, 184]}, "seebeck_coefficient_with_scattering_by_density_of_states_microvolt_per_K": {"300 K": [675, 477, 284, null], "600 K": [754, 556, 358, 164], "900 K": [786, 588, 389, 191]}, "seebeck_coefficient_by_axis_microvolt_per_K": {"a": {"300 K": [666, 468, 271, 88], "600 K": [738, 540, 342, 154], "900 K": [792, 594, 396, 207]}, "c": {"300 K": [707, 508, 311, 119], "600 K": [758, 559, 360, 159], "900 K": [780, 581, 383, 180]}}, "conductivity_over_relaxation_time_1e18_per_ohm_m_s": {"300 K": [0.015, 0.15, 1.5, 14], "600 K": [0.013, 0.13, 1.3, 12], "900 K": [0.012, 0.12, 1.2, 11]}, "conductivity_over_relaxation_time_by_axis_1e18_per_ohm_m_s": {"a": {"300 K": [0.0042, 0.042, 0.4, 2.9], "600 K": [0.0029, 0.029, 0.29, 2.5], "900 K": [0.0026, 0.026, 0.26, 2.4]}, "c": {"300 K": [0.037, 0.37, 3.7, 35], "600 K": [0.034, 0.34, 3.4, 32], "900 K": [0.031, 0.31, 3.0, 29]}}, "fermi_level_below_the_valence_band_top_eV": {"300 K": [-0.15, -0.09, -0.03, 0.06], "600 K": [-0.35, -0.23, -0.11, 0.03], "900 K": [-0.56, -0.38, -0.2, 0.0]}, "conductivity_mass_in_electron_masses": {"300 K": [1.9, 1.9, 1.9, 2.1], "600 K": [2.1, 2.1, 2.1, 2.3], "900 K": [2.4, 2.4, 2.4, 2.5]}, "seebeck_mass_in_electron_masses": {"300 K": [4.9, 4.9, 4.9, 4.2], "600 K": [3.8, 3.8, 3.7, 3.3], "900 K": [3.1, 3.1, 3.1, 2.8]}, "highest_power_factor_over_relaxation_time_1e10_W_per_m_K2_s": {"300 K": 21, "600 K": 32, "900 K": 38}, "doping_at_that_power_factor_per_cm3": {"300 K": 5e+20, "600 K": 7e+20, "900 K": 1e+21}, "seebeck_coefficient_at_that_power_factor_microvolt_per_K": {"300 K": 170, "600 K": 185, "900 K": 188}, "gap_of_these_bands_eV": 3.56}, "ground_state": {"method": "r²SCAN", "program": "dft", "energy_above_hull_meV_per_atom": 0, "magnetic_order": "none"}, "notes_on_the_results": {"notes": ["The bands have a gap of 3.56 eV, against a gap of 3.56 eV without spin–orbit coupling.", "Within 0.3 eV of their top, the valence bands have maxima at M (3 valleys), at Γ (one valley, 0.11 eV lower), at a point near k = (0.06, 0.06, 0) (one valley, 0.23 eV lower) and at A (one valley, with one spin, 0.23 eV lower). Here k is in the reciprocal axes of the conventional cell. Valleys with a barrier of under 15 meV between them count as one. Where the coupling parts the spins, a valley that is named for a point may lie beside it. Where two bands cross, the interpolation can make the crossing look like a valley.", "The sums count the calculated bands' states within 1.2 eV of the band edges, with BoltzTraP2's limit on the Fermi function's argument (fd._FD_XMAX) set to 60. For the second set, our script finds the mean squared velocity at each energy in bins of 0.005 meV, on up to eight randomly shifted k-meshes.", "BoltzTraP2 interpolated the bands from 225 k-points that symmetry leaves distinct, and misses further points near the edges by about 2 meV. The crystal's lattice planes lie up to 9.6 Å apart, so each k-point near a band edge was put on a line of 16 across the zone, at right angles to those planes. As a check, the sums were repeated with lines of half as many, and with a Fourier series that is smoother from one line to the next, each time with other random shifts. That changes the given tables of Seebeck coefficients and conductivities by 5% or less, with a coefficient's size taken as at least 86 μV/K and at most 500. Any that it changes by over 5%, or doesn't give, is null, as is an axis's coefficient wherever its conductivity is. So is any mass or power factor that rests on one, or itself changes by over 10%, or whose best doping isn't settled."]}, "run_times": {"this_property": ["r²SCAN+SOC single point with band energies, 4 runs (26 atoms, 48 k-points): from 19 s (bands at 3 k-points) to 5.5 min (bands at 126 k-points) on 16 vCPUs, summing to 8.6 min.", "BoltzTraP2, band interpolation and Boltzmann transport, 3 runs (26 atoms, 40 bands): from 33 s (225 irreducible k-points) to 50 s (133 irreducible k-points) on 4 vCPUs (AMD EPYC), summing to 2.0 min.", "BoltzTraP2, band interpolation and search for valleys (26 atoms, 40 bands, 105 irreducible k-points): 3 s on 4 vCPUs (AMD EPYC).", "Together these used 2.4 vCPU-hours."]}}